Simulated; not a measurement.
{"formula": "In7GeIrO8", "space_group": "F-43m", "property": "point defect", "of": {"defect": "In vacancy", "site": ["In", "24g", 0.5007, 0.25, 0.25]}, "method": {"name": "HSE06 supercell at one k-point, with the atoms held where r²SCAN left them after a search in PBEsol, and corrected for its size", "program": "VASP 6.6.1, with our DFT code for the band gap and the permittivities, and pydefect 0.10.1 for the correction", "known_error": "This sort of defect wasn't checked systematically, but donors' levels deeper than 0.1 eV were 0.3 eV from measured ones on average, and anion vacancies' 0.5 eV."}, "notes": ["Each charge's spin was chosen at a k-point that splits degenerate levels, and in PBEsol unless another came close there, so a higher one may be the true one.", "The remaining notes are on the crystal's structure and ground state.", "The gap of an oxide of Zn, Cd, In or tetravalent Sn in r²SCAN is often half the real one."], "caution": "Some of these results are doubtful; see the notes after them.", "structure": {"cell": {"a": 10.162}, "sites": [["In", "4a", 0, 0, 0], ["In", "24g", 0.5007, 0.25, 0.25], ["Ge", "4b", 0.5, 0.5, 0.5], ["Ir", "4c", 0.25, 0.25, 0.25], ["O", "16e", 0.6011, 0.6011, 0.6011], ["O", "16e", 0.8796, 0.8796, 0.8796]], "relaxed_in": "r²SCAN", "starting_structure": "a calculated one from the Materials Project"}, "values": {"host_band_gap_eV": 1.38, "stable_charges": null, "transition_levels": null}, "ground_state": {"method": "r²SCAN", "program": "our DFT code", "energy_above_hull_meV_per_atom": 0, "magnetic_order": "none"}, "notes_on_the_results": {"notes": ["Charges from +3 to −3 were calculated, in a supercell of 68 atoms whose images lie 10.2 Å apart. There, at one mean-value k-point, away from Γ, VASP relaxed 22 defect structures with PBEsol, and then, with r²SCAN, the best at each charge that the defect held. A relaxation stops, often at its first step in the second functional, once it is predicted to gain under 4 meV more in the first or 8 meV in the second, and that gain is counted. One that runs out of steps may have up to 50 meV left. The size correction (after Kumagai and Oba) uses a static permittivity of 16.5. Of two sites it is on the one that is lowest at a charge of +1, by 0.07 eV in PBEsol. Its other charges were started only there, and on another site its levels may differ.", "VASP then ran HSE06 on four of the defect's structures and on the perfect cell, with the atoms held. Those are the states that were stable in r²SCAN or might become so, and the hybrid hasn't tested any other charge. The valence-band top is the perfect cell's highest level, moved by r²SCAN's step from its k-point to the true top, and the gap of 1.4 eV is HSE06's by our DFT code. These values leave out spin–orbit coupling, which narrows the ground state's gap by 0.10 eV.", "The study in r²SCAN has these doubts. At a charge of +1, but for the move of the valence-band top to HSE06's, holes are bound hardly more deeply than in the perfect crystal, if at all, and may lie on the host. So that charge isn't counted. Two or more of the vacancy's holes can bond the anions around it in many ways, and the search began from few of those. In our tests on cations' vacancies a wider one lowered some states by over 1 eV, and changed the stable charges of 25 of 38, mostly by adding a positive one low in the gap. So at the charges that hold that many holes the energy may be too high, and a stable charge or a level may be missing or wrong. A separate search, for the crystal's doping limits, found this defect lower, with a formation energy at the valence-band top of 5.51 eV at a charge of −3, though perhaps on another site. So a stable charge or a level may be missing or wrong here. Whether a charge more positive than 0 is stable isn't known, since that turns on an energy that this method can't give. The hybrid ran only on its structures, so a level beside a charge of +1 isn't settled here either.", "A carrier is widely spread in the hybrid. In so small a cell its exchange with itself and the size correction then make its level too deep, so that isn't settled.", "A charge of +1 or +2 isn't counted, since its last carriers are probably the band's own, which only so small a cell holds near the defect.", "As the Fermi level rises through the gap, the defect's charge seems to go from +2 to +1, then −1. (+2/+1) isn't settled, and came out 0.19 eV above the valence-band top and 1.20 eV below the conduction-band bottom. (+1/−1) isn't settled: at a charge of 0, the search for a trapped hole found only one that has at most a quarter of its orbital on any one atom, and whose depth this method can't give. The charge of +1 may not be stable at all, since the state at a charge of 0 may lie lower.", "Counting from the valence-band top, the study from r²SCAN's energies, in the same gap, has (+1/−1) unsettled at 0.24 eV. Not all of that study's levels are settled.", "At a charge of +1, with two unpaired electrons, its 4 nearest O (at first 2.22 to 2.37 Å away) move about 0.2 Å outwards, and its nearest Ir (at first 2.55 Å away) moves about 0.05 Å inwards. At a charge of +2, with one unpaired electron and 52% of the atoms' spin on one Ir and four In, its 4 nearest O (at first 2.22 to 2.37 Å away) move by 0.1 to 0.4 Å outwards, and its nearest Ir (at first 2.55 Å away) moves about 0.1 Å inwards. At a charge of −1, its 4 nearest O (at first 2.22 to 2.37 Å away) move about 0.15 Å outwards, and its nearest Ir (at first 2.55 Å away) moves by under 0.05 Å on average.", "At a charge of +2 and +1 a carrier has a wide orbital, which in so small a cell gains up to 0.12 eV too much by exchange with itself, so it may be bound that much less.", "This method has missed carriers that trap themselves on low-spin Co in its oxides, so it may miss one on Ir here, and a level near a band edge may in truth be deeper. That near the valence-band top, and at so high a charge, (+2/+1) may not lie in the gap at all, given the error of the correction for the cell's size.", "These further numbers aren't settled. By HSE06's own states, at +3, +2, +1 and −1, (+1/−1) lies 0.44 eV above the valence-band top. The energy of a hole in a wide orbital depends on the cell. At its one k-point, the perfect crystal's highest filled level lies 0.03 eV below the valence-band top, and the hole gains up to 0.12 eV by exchange with itself."]}, "run_times": {"this_property": ["Our DFT code, HSE06 single point (17 atoms, 4×4×4 k-mesh): 34 s on 16 vCPUs (AMD EPYC).", "Our DFT code, r²SCAN single point with band energies (17 atoms, 4×4×4 k-mesh, bands at 4 k-points): 11 s on 4 vCPUs (AMD EPYC).", "Our DFT code, r²SCAN DFPT Γ-point phonons, permittivity and Born charges with their ground state (17 atoms, 5×5×5 k-mesh, further k-points of its own for the field's response): 2.2 min on 16 vCPUs (AMD EPYC).", "pydefect, finite-size charge corrections, 45 runs: 2 to 5 s each on 4 vCPUs (AMD EPYC), summing to 2.1 min.", "Its runs, timed or not, include those on the perfect crystal, and the semilocal search for the defect's structures."]}}